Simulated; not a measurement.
{"formula": "Cd2V2O7", "space_group": "P-1", "property": "band gap under pressure", "method": {"name": "r²SCAN, from cells of slightly less and more volume with the shape and atoms relaxed, at 0 K", "program": "dft", "known_error": "In our tests of r²SCAN on nine mostly stiff crystals without moments, the gap's dE/d ln V was on average 1.0 eV from the measured one and its dE/dP 7 meV per GPa, though a soft crystal's error per GPa can be many times that."}, "notes": ["The remaining notes are on the crystal's structure and ground state.", "A real form can lie above another if it is made at high pressure or temperature. DFT can also misrank two forms, as r²SCAN puts rutile above anatase, and hcp Co above bcc.", "In our tests on thirteen oxides of pentavalent V, the gap in r²SCAN was from 13% narrower than the measured one to 30% wider, and more often wider."], "caution": "Some of these results are doubtful; see the notes after them.", "values": {"gap_slope_with_pressure_meV_per_GPa": null, "gap_slope_with_log_volume_eV": null, "least_direct_gap_slope_with_log_volume_eV": -1.24, "hydrostatic_bulk_modulus_GPa": 109}, "structure": {"cell": {"a": 6.591, "b": 6.902, "c": 7.009, "alpha": 83.19, "beta": 63.95, "gamma": 79.79}, "sites": [["Cd", "2i", 0.2421, 0.339, 0.3367], ["Cd", "2i", 0.2508, 0.968, 0.7436], ["V", "2i", 0.228, 0.4554, 0.8439], ["V", "2i", 0.2903, 0.8356, 0.2418], ["O", "2i", 0.0505, 0.4145, 0.1319], ["O", "2i", 0.1383, 0.9562, 0.1095], ["O", "2i", 0.1396, 0.6681, 0.4181], ["O", "2i", 0.2711, 0.2945, 0.666], ["O", "2i", 0.3447, 0.006, 0.3755], ["O", "2i", 0.3812, 0.6451, 0.7455], ["O", "2i", 0.4577, 0.29, 0.9342]], "relaxed_in": "r²SCAN", "starting_structure": "a measured one from the Crystallography Open Database"}, "ground_state": {"method": "r²SCAN", "program": "dft", "energy_above_hull_meV_per_atom": 6, "band_gap_eV": 2.97, "magnetic_order": "none"}, "notes_on_the_results": {"notes": ["With 2% less and more volume (steps of 0.02 in ln V), and the shape and atoms relaxed, the pressure changes by +2.29 and −2.06 GPa, which is a bulk modulus of 109 GPa. Each 1% of volume changes a by 0.20%, b by 0.34% and c by 0.46%, and the angles too.", "The r²SCAN gap changes by +6 meV when squeezed and by −20 meV when stretched. Those make no single slope, as the top of the valence bands moves to another k-point when stretched. The squeezed side alone gives a dE/d ln V of −0.30 eV and the stretched side −0.99, and neither counts as a result.", "The least direct gap changes by +22 meV when squeezed and by −28 meV when stretched, so its dE/d ln V is −1.24 eV and its dE/dP is 11.4 meV per GPa.", "The remaining notes are on the crystal's structure and ground state.", "The crystal lies 6 meV per atom above another structure of this formula, one from the Materials Project in space group C2/m."]}, "run_times": {"this_property": ["r²SCAN relaxation in a fixed cell, 11 runs (22 atoms, 150 k-points): from 19 s (4 steps) to 1.7 min (5 steps) on 16 vCPUs, summing to 10 min.", "r²SCAN single point with band energies, 3 runs (22 atoms): from 6 s to 13 s (both of those: 36 k-points, bands at 70 k-points) on 16 vCPUs, summing to 26 s.", "Together these used 2.8 vCPU-hours."]}}